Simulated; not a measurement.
{"formula": "BaMgBiF", "space_group": "P4/nmm", "property": "self-trapping of a carrier as a small polaron", "of": {"carrier": "electron"}, "method": {"name": "r²SCAN+rVV10 supercell at one k-point, searched from several distortions in PBEsol, with the carrier's self-interaction avoided by taking its energy from an orbital of the distorted, neutral cell and its forces from a run with a twentieth of it", "program": "VASP 6.6.1, with our DFT code for the permittivities", "known_error": "In 34 cases in oxides and halides, of which only three were free holes, it agreed with measurement on whether a carrier traps itself."}, "notes": ["A starting distortion around a single atom was calculated for Ba, and for no other element.", "The values leave out spin–orbit coupling.", "The remaining notes are on the crystal's structure and ground state.", "Without spin–orbit coupling, the gap in r²SCAN+rVV10 of a compound of Pb, Bi or Po can be far wider than the real one, as it is in PbTe and Bi₂Te₃.", "With spin–orbit coupling a gap in r²SCAN+rVV10 is usually too narrow, so it needn't be nearer the real one than the gap without."], "values": {"trapping_energy_eV": 0.0}, "structure": {"origin_choice": 2, "cell": {"a": 4.656, "c": 9.748}, "sites": [["Ba", "2c", 0.25, 0.25, 0.3655], ["Mg", "2a", 0.75, 0.25, 0], ["Bi", "2c", 0.25, 0.25, 0.8156], ["F", "2b", 0.75, 0.25, 0.5]], "relaxed_in": "r²SCAN+rVV10", "starting_structure": "a calculated one, made by putting other elements into a structure from the Materials Project or the Crystallography Open Database and relaxing it with the learned potential PET-OMat"}, "ground_state": {"method": "r²SCAN+rVV10", "program": "our DFT code", "energy_above_hull_meV_per_atom": 0, "magnetic_order": "none"}, "notes_on_the_results": {"notes": ["The supercell has 48 atoms, and its images lie 10.4 Å apart. In that cell, at one mean-value k-point, away from Γ, VASP relaxed two starting distortions with PBEsol, in which none bound the electron, and then the likeliest of them with r²SCAN+rVV10. In r²SCAN+rVV10, at that k-point, the undistorted cell's lowest empty orbital is 39% on Ba, 35% on Bi and 21% on Mg, counting only what lies within spheres about the atoms, which would miss much of it if it is s-like.", "No self-trapped electron was found. From the likeliest starting structure it spread too far to count as localised in both functionals, even when the forces that it exerts on the atoms were artificially increased. So the trapping energy is given as 0. A large polaron, wider than the cell, isn't ruled out."]}, "run_times": {"this_property": ["Our DFT code, r²SCAN single point, 2 runs (8 atoms): 9 s (75 k-points) and 16 s (192 k-points) on 4 vCPUs (AMD EPYC).", "Our DFT code, r²SCAN single point with band energies, 2 runs (8 atoms, 75 k-points): 7 s (bands at 3 k-points) and 25 s (bands at 58 k-points) on 4 vCPUs (AMD EPYC).", "Our DFT code, r²SCAN DFPT Γ-point phonons, permittivity and Born charges with their ground state (8 atoms, 100 k-points, 500-point k-mesh for the density and further k-points of its own for the field's response): 59 s on 16 vCPUs (AMD EPYC)."]}}